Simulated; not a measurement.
{"formula": "Pb(OH)I", "space_group": "Pnma", "property": "relaxed structure and formation energy", "method": {"name": "r²SCAN", "program": "dft", "known_error": "On oxides and halides in our tests, it missed measured formation enthalpies by 0.07 eV per atom and volumes by 1% on average. Its competing phases and elements may have used any of our builds. Put on one zero, their energies agreed within 0.13 meV per atom in nine of ten, but about one magnetic run in fifty ended in another state."}, "notes": ["A learned potential took the relaxation's first steps, and DFT finished it. No distortion of lower symmetry was looked for, except any that an order of spins or orbitals brings, so the crystal may be unstable against one.", "The values with spin–orbit coupling rest on a further run, with no atom moved. All the others leave it out. In our tests on four compounds of Pb, formation energies lay 0.12 eV per atom below measured enthalpies on average without the coupling, and 0.03 below with it.", "The hull is built from a list of measured and predicted phases of these elements, in the same method. Most of those were relaxed by a learned potential and then loosely by DFT, which in a few left the potential's cell as it was.", "Without spin–orbit coupling, which lowers free atoms of Tl, Pb, Bi and Po, the cohesive energy is too high.", "The formation energy leaves out zero-point energy, which matters with so much hydrogen.", "The formation energy is relative to fcc Pb, O₂ molecules, H₂ molecules and solid I₂.", "Our list of phases has no other structure of this formula, so none was compared.", "The gap in r²SCAN is typically 20 to 30% too narrow, by our tests.", "With spin–orbit coupling a gap in r²SCAN is usually too narrow, so it needn't be nearer the real one than the gap without."], "values": {"formation_energy_eV_per_atom": -1.051, "energy_above_hull_meV_per_atom": 0, "cohesive_energy_eV_per_atom": 3.36, "band_gap_eV": 3.24, "gap_is_direct": false, "least_direct_gap_eV": 3.32, "density_g_per_cm3": 6.59, "volume_Å3_per_atom": 22.1, "magnetic_order": "none", "formation_energy_with_spin_orbit_eV_per_atom": -0.971, "band_gap_with_spin_orbit_eV": 2.63, "least_direct_gap_with_spin_orbit_eV": 2.76, "dimensions_of_bonding": 3, "is_polar": false, "nearest_neighbours_Å": {"O–H": 0.97, "Pb–O": 2.38, "H–I": 3.06}, "neighbours": {"Pb": "3 O (1 at 2.38 and 2 at 2.49 Å) and 3 I (2 at 3.45 and 1 at 3.47 Å) [2 more I at 3.78 Å]", "O": "1 H at 0.97 Å and 3 Pb (1 at 2.38 and 2 at 2.49 Å)", "H": "1 O at 0.97 Å, facing 2 I at 3.06 Å (O–H···I 127°)", "I": "2 H at 3.06 Å (bonded to other atoms) and 3 Pb (2 at 3.45 and 1 at 3.47 Å)"}, "shortest_distances_of_other_pairs_Å": {"Pb–Pb": 3.93}, "lowest_mixture_of_other_formulas": [{"formula": "Pb3O2I2", "space_group": "Pnma", "share_of_atoms": 0.438, "formation_energy_eV_per_atom": -1.101, "structure_is_from": "the Materials Project"}, {"formula": "H2O", "space_group": "Cmc2_1", "share_of_atoms": 0.375, "formation_energy_eV_per_atom": -1.045, "structure_is_from": "the Materials Project"}, {"formula": "PbI2", "space_group": "P6_3mc", "share_of_atoms": 0.188, "formation_energy_eV_per_atom": -0.768, "structure_is_from": "the Materials Project"}], "energy_above_that_mixture_meV_per_atom": -33}, "measured": ["Measured at an unlisted temperature: a = 7.824 Å, b = 4.211 Å and c = 10.472 Å (Siidra et al., Mineralogical Magazine 77, 3239, 2013; COD 9017629). The relaxed volume is 2.5% larger. In the measured cell, the relaxed fractional coordinates put every atom but H within 0.09 Å of its measured place, and every H within 0.47 Å. A measured place of H is often rough, above all where it was found with X-rays, which hardly see H and put it too near the atom that it is bonded to.", "Measured: density 6.827 g/cm³ (iodolaurionite, single crystal, 288 K, specific gravity).", "Measured: volume 21.56 Å³/atom (diffraction)."], "structure": {"cell": {"a": 7.913, "b": 4.233, "c": 10.558}, "sites": [["Pb", "4c", 0.1803, 0.25, 0.0794], ["O", "4c", 0.3858, 0.25, 0.4656], ["H", "4c", 0.3145, 0.25, 0.3911], ["I", "4c", 0.4483, 0.25, 0.819]], "relaxed_in": "r²SCAN", "before_relaxation": {"source": "a calculated one from the Materials Project", "space_group": "Pnma", "cell": {"a": 7.945, "b": 4.26, "c": 10.643}, "sites": [["Pb", "4c", 0.1818, 0.25, 0.0809], ["O", "4c", 0.3832, 0.25, 0.465], ["H", "4c", 0.3111, 0.25, 0.3906], ["I", "4c", 0.4528, 0.25, 0.8209]]}}, "notes_on_the_results": {"notes": ["Through its 3 O and 3 I, Pb shares edges with 4 Pb, and corners with 4 Pb (Pb–I–Pb 114°).", "The relaxed crystal is itself among the listed phases, one from the Materials Project, and the Materials Project or the COD lists a sample in its space group.", "No moments survive from a start with parallel spins.", "The band gap is indirect, from Γ to a point near k = (0.33, 0, 0). At their nearest, the two edges' k-points lie 0.26 Å⁻¹ apart. The least direct gap lies at a point near k = (0.27, 0, 0). Here k is in the reciprocal axes of the conventional cell."]}, "run_times": {"relaxation_and_ground_state": ["The learned potential PET-MAD, first guess at the structure, which DFT may not use (16 atoms): 14 s on 4 vCPUs (AMD EPYC).", "r²SCAN single point, 2 runs (16 atoms): 8 s (16 k-points) and 20 s (36 k-points, spin-polarised) on 4 vCPUs (AMD EPYC).", "r²SCAN relaxation (16 atoms, 36 k-points, 6 steps): 28 s on 4 vCPUs (AMD EPYC).", "r²SCAN relaxation (16 atoms, 120 k-points, 2 steps): 9 s on 16 vCPUs (AMD EPYC).", "r²SCAN single point with band energies (16 atoms, 36 k-points, bands at 54 k-points): 10 s on 16 vCPUs (AMD EPYC).", "r²SCAN single point with band energies (16 atoms, 36 k-points, bands at 12 k-points): 11 s on 4 vCPUs (AMD EPYC).", "r²SCAN+SOC single point with band energies, 2 runs (16 atoms, 16 k-points): 13 s (bands at 14 k-points) and 16 s (with a search for the band edges over many further k-points) on 16 vCPUs (AMD EPYC).", "Together these used 18 vCPU-minutes."]}}